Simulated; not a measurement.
{"formula": "MnCo2Ga8", "space_group": "Cmmm", "property": "dilute substitutional solute", "of": {"solute": "Al"}, "method": {"name": "r²SCAN supercell, relaxed in a fixed cell and corrected for its strain", "program": "dft", "known_error": "In pure non-magnetic metals, plain r²SCAN missed 22 measured heats of solution by 0.13 eV on average and up to 0.5, 32 changes of volume by 0.6 Å³ and up to 3.8, with transition metals' the worst, and 18 bindings with a vacancy by 0.07 eV and up to 0.2, and all three heats at saturation were 0.3 to 0.7 eV too high; no compound was checked; no magnet was checked in this functional."}, "notes": ["One atom of Al took the place of one of Ga or Mn or Co in an antiferromagnetic supercell of 88 atoms that repeats every 10.6 Å, and the atoms were relaxed in the fixed cell. Each of six unlike sites was calculated.", "An element's sites are numbered in the order in which the structure lists them.", "The remaining notes are on the crystal's structure and ground state.", "r²SCAN puts the magnetic metals Cr, Fe and Co too low in energy beside many of their compounds, so one that has been made can seem unstable, most of all where that element is among its competing phases.", "r²SCAN can give a metal moments that are too large, or that the real one lacks, and can choose the wrong order."], "caution": "Some of these results are doubtful; see the notes after them.", "structure": {"cell": {"a": 8.168, "b": 10.494, "c": 4.155}, "sites": [["Mn", "2a", 0, 0, 0], ["Co", "4i", 0, 0.2449, 0], ["Ga", "4j", 0, 0.132, 0.5], ["Ga", "4j", 0, 0.3815, 0.5], ["Ga", "8p", 0.236, 0.3756, 0]], "relaxed_in": "r²SCAN", "starting_structure": "a calculated one from the Alexandria database"}, "values": {"heat_of_solution_from_its_element_eV": null, "heat_of_solution_at_saturation_eV": null, "change_of_volume_Å3_per_solute_atom": null}, "ground_state": {"method": "r²SCAN", "program": "dft", "energy_above_hull_meV_per_atom": 38, "magnetic_order": "antiferromagnetic", "kind_of_order_is_decided_in_this_method": false}, "notes_on_the_results": {"notes": ["With the Al on Co, a check fails. It changes the moments of atoms over 5.1 Å away by up to 0.6 μB, so the supercell has left the crystal's magnetic state. So the numbers below are only as calculated, and none counts as a value.", "Its heat of solution on Ga1 is −0.16 eV, counted from fcc Al (space group Fm-3m), so dissolving it gives off heat. By these energies the host lies above a mixture of other phases, and so can't grow in equilibrium. The conditions that those would set stand in for its growth, with a chemical potential, counted from the element at 0 K, of −0.08 eV for Ga. The heat would be −0.14 eV on Ga3, −0.13 eV on Ga3, −0.12 eV on Ga2, 0.25 eV on Mn and 0.79 eV on Co. At saturation the heat on Ga1 is 0.39 eV, with chemical potentials, counted from the elements at 0 K, of −0.55 eV for Al and −0.08 eV for Ga, in equilibrium with solid CoGa₃ from the Materials Project, solid MnGa from the Materials Project, solid MnGa₄ from the Materials Project and solid CoAl from the Materials Project. The higher the heat at saturation, the less dissolves. The host lies 38 meV per atom above its competing phases of other formulas, and is taken as level with them for the chemical potentials, which is a convention: setting them by the host and some of those phases could move a heat by many times that much.", "With the Al on Ga1, relaxing moves the nearest atoms: 2 Co by under 0.01 Å; 2 Mn by 0.01 Å outwards; 2 Ga by 0.01 Å inwards on average. The Al ends 0.03 Å off the site, and as nearest neighbours has 2 Co at 2.38 Å, 2 Mn at 2.52 Å and 2 Ga at 2.60 to 2.77 Å. By the cell's stress and the host's bulk modulus, each atom of Al would shrink the crystal by 0.3 Å³, or 2% of a mean atom's volume. The Al itself has next to no moment. The cell has a net moment of 0.13 μB.", "On Ga3 the Al would change the volume by +0.0 Å³, and has 2 Co at 2.36 to 2.48 Å, 1 Mn at 2.55 Å and 4 Ga at 2.63 to 2.81 Å. On Ga3 it would change the volume by +0.0 Å³, and has 2 Co at 2.36 to 2.47 Å, 1 Mn at 2.54 Å and 2 Ga at 2.63 Å. On Ga2 it would change the volume by +0.4 Å³, and has 2 Co at 2.50 Å and 6 Ga at 2.53 to 2.83 Å. On Mn it would change the volume by +3.1 Å³, and has 2 Co at 2.44 Å and 8 Ga at 2.55 to 2.60 Å.", "No site between the atoms was calculated. Each cell was relaxed again after the Al had been pushed 0.3 Å off its place, so that no symmetry could hold it. That gained no more than 0.02 eV. A lower form may still have been missed. Zero-point motion and the entropy of vibrations are left out.", "The remaining notes are on the crystal's structure and ground state.", "The magnetic order is undecided, since the lowest states are too close to rank with confidence.", "In its magnetic order, a distortion shifts atoms by up to 0.02 Å, which is averaged out in the structure that is given."]}, "run_times": {"this_property": ["Choice of a supercell: 2 s on 16 vCPUs (Intel Xeon).", "r²SCAN single point, 9 runs (spin-polarised): from 39 s (22 atoms, 480 k-points) to 14 min (88 atoms, 120 k-points) on 16 vCPUs, summing to 68 min.", "r²SCAN relaxation in a fixed cell, 18 runs (88 atoms, 12 k-points, spin-polarised): from 69 s (4 steps) to 6.4 min (5 steps) on 16 vCPUs, summing to 43 min.", "Together these used 30 vCPU-hours.", "Its runs, timed or not, include those on the perfect crystal, but not any shared ones behind its elements' energies and its competing phases."]}}